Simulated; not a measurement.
{"formula": "Cs2PbPuSe4", "space_group": "P2/m", "property": "orbital make-up of the electronic states", "method": {"name": "r²SCAN+rVV10, with Löwdin's projections of the states", "program": "our DFT code", "known_error": "In our tests on 61 crystals, our DFT code and VASP agreed within 0.05 eV on a centre and 1 point on a share nine times in ten, but another choice of orbitals often changes a share by 10 to 60% of itself, and typically moves a centre by 0.1 eV, or by 0.3 for an early metal's d and 0.7 for a metal's p."}, "notes": ["Our DFT code projects the states on free atoms' orbitals, made orthogonal by Löwdin's method, and our own script averages over energy, so counts and shares are approximate.", "A shell's centre is the mean energy of the middle 80% of its filled states, over all its element's atoms, and its marks are the means around their 10% and 90% points. Its count includes its share of the bonds, so a formally empty shell has one too.", "Energies are from the valence-band top, and states are counted down to −12 eV, or −17 for Cs 5p, Pb 6s, Pb 6p, Pu 6d and Se 4p. A shell may have gaps between its marks, so its centre is a mean and needn't be a level. Weight in a distant band can pull a mark far out, and the centre too.", "In reality the 5f states of Pu are much changed by spin–orbit coupling and by correlation, which are left out, so their figures are only a rough guide.", "The shares of the highest filled and the lowest empty state are means over any states that are degenerate with them. Those within 0.3 eV can differ, since a flatter band nearby can outweigh that state.", "The rest of the states lies in shells that aren't named, such as most elements' outer s, or in no orbital, as between the atoms. Most metals' empty p shells aren't projected on, so their neighbours' counts and shares take in part of that weight.", "The empty d shell of Cs isn't projected on, so the other atoms' shares take in part of that weight.", "The d shell of Pu is wide enough to take in part of the neighbours' states, so its weight in the filled states can be too high.", "These states are calculated without spin–orbit coupling, which would split Cs 5p, Pb 6p and Se 4p.", "The remaining notes are on the crystal's structure and ground state.", "A partly filled 5f shell has several states in r²SCAN, and a calculation can end in one that is up to 0.1 eV per atom above the lowest, with another gap and another ranking of the magnetic orders.", "r²SCAN puts the filled 5f levels of plutonium too high and the empty ones too low, so the real gap may be much wider than r²SCAN's.", "r²SCAN+rVV10 can choose the wrong magnetic order, or give one to a crystal that really has none."], "caution": "The crystal's structure or ground state is in some doubt; see the notes after the results.", "structure": {"cell": {"a": 7.582, "b": 4.357, "c": 8.59, "beta": 106.76}, "sites": [["Cs", "1a", 0, 0, 0], ["Cs", "1e", 0.5, 0.5, 0], ["Pb", "1f", 0, 0.5, 0.5], ["Pu", "1g", 0.5, 0, 0.5], ["Se", "2m", 0.2553, 0, 0.6908], ["Se", "2n", 0.2893, 0.5, 0.3145]], "relaxed_in": "r²SCAN+rVV10", "starting_structure": "a calculated one from the Alexandria database"}, "values": {"filled_shells": {"Cs 5p": {"electrons_per_atom": 6.0, "centre_eV": -8.67, "lower_mark_eV": -9.1, "upper_mark_eV": -8.2}, "Pb 6s": {"electrons_per_atom": 1.9, "centre_eV": -6.67, "lower_mark_eV": -8.9, "upper_mark_eV": -0.7}, "Pb 6p": {"electrons_per_atom": 1.6, "centre_eV": null, "lower_mark_eV": null, "upper_mark_eV": -1.5}, "Pu 6d": {"electrons_per_atom": 2.3, "centre_eV": null, "lower_mark_eV": null, "upper_mark_eV": -1.1}, "Pu 5f": {"electrons_per_atom": 5.1, "centre_eV": -1.43, "lower_mark_eV": -2.1, "upper_mark_eV": -0.5}, "Se 4p": {"electrons_per_atom": 4.7, "centre_eV": -1.79, "lower_mark_eV": -3.2, "upper_mark_eV": -0.7}}, "shares_within_0.3_eV_of_the_valence_band_top_percent": {"Se 4p": 55, "Pu 5f": 26, "Pb 6s": 12, "Pu 6d": 4, "Pb 6p": 1, "the rest": 2}, "shares_within_0.3_eV_of_the_conduction_band_bottom_percent": {"Pu 5f": 75, "Se 4p": 20, "Pu 6d": 1, "Pb 6s": 1, "Pb 6p": 1, "the rest": 2}, "shares_of_the_highest_filled_state_percent": {"Se 4p": 56, "Pu 5f": 29, "Pb 6s": 13, "the rest": 3}, "shares_of_the_lowest_empty_state_percent": {"Pu 5f": 87, "Se 4p": 10, "the rest": 2}}, "ground_state": {"method": "r²SCAN+rVV10", "program": "our DFT code", "energy_above_hull_meV_per_atom": 0, "magnetic_order": "antiferromagnetic"}, "notes_on_the_results": {"notes": ["Part of Pb 6p lies far down, among the s bands, which pull its lower mark down to −11.3 eV, and can pull its centre too, which comes out at −3.32 eV, so neither is given as a value.", "Part of Pu 6d lies far down, among the s bands, which pull its lower mark down to −12.1 eV, and can pull its centre too, which comes out at −4.13 eV, so neither is given as a value.", "The highest energy at which Cs 5p holds most of the states is −8.17 eV, and the next band begins 0.50 eV above that.", "The remaining notes are on the crystal's structure and ground state.", "The ground state's moments on plutonium are the spins alone, without the orbital moments that spin–orbit coupling brings. The real moments on plutonium, and their order, may be quite different, or they may vanish."]}, "run_times": {"this_property": ["Our DFT code, r²SCAN+rVV10 single point with density of states (16 atoms, 63 k-points, 390-point k-mesh for the density of states, spin-polarised): 4.7 min on 16 vCPUs (Intel Xeon)."]}}